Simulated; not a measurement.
{"formula": "Ti2AgZn3", "space_group": "P4/mmm", "property": "a calculation that gave no result", "of": {"calculation": "magnetocrystalline anisotropy", "settings": {"functional": "r2SCAN", "self-consistent": false}}, "method": {"name": "magnetocrystalline anisotropy, for the crystal as relaxed in r²SCAN", "program": "dft"}, "notes": ["The remaining notes are on the crystal's structure and ground state.", "r²SCAN can give a metal moments that are too large, or that the real one lacks, and can choose the wrong order."], "caution": "The crystal's structure or ground state is in some doubt; see the notes after the results.", "structure": {"cell": {"a": 2.823, "c": 11.633}, "sites": [["Ti", "2g", 0, 0, 0.3328], ["Ag", "1a", 0, 0, 0], ["Zn", "1d", 0.5, 0.5, 0.5], ["Zn", "2h", 0.5, 0.5, 0.1657]], "relaxed_in": "r²SCAN", "starting_structure": "a calculated one from the Alexandria database"}, "ground_state": {"method": "r²SCAN", "program": "dft", "energy_above_hull_meV_per_atom": 42, "magnetic_order": "antiferromagnetic", "kind_of_order_is_decided_in_this_method": false}, "notes_on_the_results": {"notes": ["The anisotropy is not settled, since the spins' response to spin–orbit coupling could not be solved.", "The remaining notes are on the crystal's structure and ground state.", "The magnetic order is undecided, since the lowest states are too close to rank with confidence."]}, "run_times": {"this_calculation": ["r²SCAN single point with force-theorem magnetic anisotropy, stopped by an error (6 atoms, 400 k-points, spin-polarised): 30 s on 16 vCPUs (AMD EPYC)."]}}